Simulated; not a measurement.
{"formula": "AgGaS2", "space_group": "I-42d", "property": "the optical frequencies, with the atoms that move in each", "method": {"name": "lattice dynamics at Γ, starting from the crystal as relaxed in revTPSS", "program": "VASP 6.6.1", "run_in": "revTPSS", "as_run": ["VASP calculated the vibrations at Γ from displacements in revTPSS, for the relaxed crystal."], "in_general": "The harmonic frequencies at the zone centre of the primitive cell are calculated in the ground state's own method and magnetic order, for a metal or an insulator. They leave out the longitudinal shift, anharmonicity and the rest of the zone, so they can't show that a crystal is stable. Against 15 or more crystals' measurements, r²SCAN's and HSE06's highest frequency was typically 2 or 3% off, more if soft. Our DFT code gives the force constants, or VASP the forces on displaced atoms, from which our own scripts take them. The scripts impose the crystal's symmetry and the acoustic sum rule, and find the modes."}, "notes": ["VASP calculated the vibrations at Γ from displacements in revTPSS, for the relaxed crystal."], "caution": "Some of these results are doubtful; see the notes after them.", "structure": {"cell": {"a": 5.779, "c": 10.387}, "sites": [["Ag", "4a", 0, 0, 0], ["Ga", "4b", 0, 0, 0.5], ["S", "8d", 0.2875, 0.25, 0.125]], "relaxed_in": "revTPSS", "starting_structure": "a measured one from the Crystallography Open Database"}, "values": {"lowest_optical_vibration_at_Γ_in_cm⁻¹": 17, "highest_vibration_at_Γ_without_the_longitudinal_shift_in_cm⁻¹": 349}, "notes_on_the_results": {"notes": ["Optical vibrations at Γ in cm⁻¹, each with the element that has the largest share of its kinetic energy: 17 (×2, 80% Ag), 48 (92% Ag), 56 (48% Ag), 89 (×2, 46% Ga), 150 (×2, 59% Ga), 180 (75% Ga), 196 (81% S), 213 (×2, 84% S), 235 (100% S), 281 (100% S), 306 (×2, 59% S), 318 (79% S), 344 (82% S), 344 (100% S), 349 (×2, 82% S). In a polar crystal these are the transverse frequencies.", "The lowest frequency is too near zero to tell whether the crystal would distort, since for such a vibration a real one under 20 cm⁻¹ can't be told from an imaginary one.", "Each element's frequency in cm⁻¹, if one of its atoms moved in every primitive cell, all in step, with the other atoms held, as a root mean square over sites and directions: Ag 80, Ga 195 and S 269. The root mean square of all the frequencies at Γ, with the three acoustic ones as zero, is 217 cm⁻¹."], "on_the_method": {"caveats": ["The lowest frequency is too near zero to tell whether the crystal would distort, since for such a vibration a real one under 20 cm⁻¹ can't be told from an imaginary one."]}}, "run_times": {"this_calculation": ["VASP, revTPSS forces in one displaced cell for Γ phonons, 24 runs (8 atoms): from 96 s (147 k-points) to 12 min (600 k-points) on 16 vCPUs, summing to 2.3 h."]}}